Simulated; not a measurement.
{"formula": "Nb2VS6", "space_group": "C2/m", "property": "Bader charges", "method": {"name": "r²SCAN+rVV10, with Bader's analysis of the density", "program": "our DFT code", "known_error": "In our tests on over 100 crystals, our DFT code's and VASP's mean charges of an element differed by 0.01 e in the median, and by about 0.3 e at most, in perchlorates, where our DFT code's match a calculation with all the electrons."}, "notes": ["A Bader charge is not an oxidation state: in a salt it's usually smaller, and in an alloy it also counts how the atoms share the space.", "Our own script averages the atoms' charges, and gives any maximum of the density on a bond between two like atoms of a non-metal or metalloid to those atoms.", "Electrons between the atoms, as in an electride, count as an atom's unless the density has a maximum there.", "The remaining notes are on the crystal's structure and ground state.", "Without a U, r²SCAN+rVV10 can turn an insulating sulfide or selenide with moments into a metal, as r²SCAN did GaV₄S₈ in our tests, though most such metals had no gap in HSE06 either.", "r²SCAN+rVV10 can give a metal moments that are too large, or that the real one lacks, and can choose the wrong order."], "caution": "The crystal's structure or ground state is in some doubt; see the notes after the results.", "values": {"mean_charges_e": {"Nb": 1.95, "V": 1.45, "S": -0.89}, "mean_basin_volumes_Å3": {"Nb": 11.8, "V": 9.4, "S": 24.3}}, "structure": {"cell": {"a": 15.569, "b": 3.387, "c": 7.136, "beta": 107.96}, "sites": [["Nb", "4i", 0.348, 0, 0.6816], ["V", "2a", 0, 0, 0], ["S", "4i", 0.1629, 0, 0.0793], ["S", "4i", 0.1706, 0, 0.5792], ["S", "4i", 0.505, 0, 0.7571]], "relaxed_in": "r²SCAN+rVV10", "starting_structure": "a calculated one from the Alexandria database"}, "ground_state": {"method": "r²SCAN+rVV10", "program": "our DFT code", "energy_above_hull_meV_per_atom": 52, "magnetic_order": "antiferromagnetic"}, "notes_on_the_results": {"notes": ["The remaining notes are on the crystal's structure and ground state.", "In its magnetic order, a distortion shifts atoms by up to 0.02 Å, which is averaged out in the structure that is given."]}, "run_times": {"this_property": ["Our DFT code, r²SCAN+rVV10 single point with Bader charges (18 atoms, 294 k-points, spin-polarised): 2.1 min on 16 vCPUs (AMD EPYC)."]}}